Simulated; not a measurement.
{"formula": "Ba3Ga2", "space_group": "C2/c", "property": "optical response and colour of a metal", "method": {"name": "r²SCAN", "program": "dft", "known_error": "In our tests on 21 metals, its reflectance near 633 nm missed the measured one by 4 percentage points in the median, but by 19 to 28 in copper, TiN and AuAl₂, and in an earlier test by 38 in VN."}, "notes": ["The spectrum is that of independent particles, without local fields or spin–orbit coupling. The free electrons' damping isn't calculated, but taken as 0.1 eV. The transitions between bands are smeared by 0.1 eV, and their lifetimes, which would smooth peaks and dips, are left out.", "A reflectance is a flat surface's at normal incidence, and the colour is that of its mirror reflection in daylight. They and ε are means over polarisations. The film is free-standing and has that mean ε, and the sunlight is AM1.5G. The sphere is far smaller than the wavelength, and a value for a range is a mean over photon energy.", "The lowest plasmon is taken as the first energy at which ε₁ rises through zero with an ε₂ under 2, or under 5 if that zero is sharp. The strongest peak of energy loss can lie far higher. Over 8 eV ε₁ often grazes zero, so the plasmon can be many eV wide, and another zero could have counted. Its energy hasn't been tested against measurement."], "caution": "The crystal's structure or ground state is in some doubt; see the notes after the results.", "values": {"unscreened_plasma_energy_of_free_electrons_eV": 1.55, "least_unscreened_plasma_energy_over_polarisations_eV": 1.37, "polarisation_of_plasmon_and_onset": "in the direction in which the crystal conducts best", "lowest_plasmon_eV": 8.73, "interband_onset_eV": null, "reflectance_percent": {"450 nm": 44, "550 nm": 47, "633 nm": 49, "650 nm": 49}, "permittivity_at_633_nm": {"ε1": -0.56, "ε2": 13}, "interband_ε2": {"0.5 eV": 32, "0.75 eV": 27, "1 eV": 28, "1.25 eV": 28, "1.5 eV": 21, "2 eV": 13, "3 eV": 8.5, "5 eV": 4.4}, "plasmonic_quality_−ε1/ε2_at_633_nm": 0.04, "colour_CIELAB": {"L*": 75, "a*": 0, "b*": 4, "C*": 4}, "sunlight_absorbed_by_an_opaque_piece_percent": 49, "daylight_through_a_10_nm_film_percent": 35, "width_of_hyperbolic_range_eV": 0.0, "absorption_of_a_small_sphere_in_water_um2_per_um3": {"400 to 700 nm": 23, "700 to 1350 nm": 6.3}, "mean_interband_ε2_from_800_to_2500_nm": 27}, "structure": {"cell": {"a": 8.995, "b": 9.195, "c": 9.419, "beta": 108.56}, "sites": [["Ba", "4e", 0, 0.1608, 0.25], ["Ba", "8f", 0.2049, 0.4616, 0.9618], ["Ga", "8f", 0.0918, 0.2094, 0.6725]], "relaxed_in": "r²SCAN", "starting_structure": "a calculated one, made by putting other elements into a structure from the Materials Project or the Crystallography Open Database and relaxing it with the learned potential PET-OMat"}, "ground_state": {"method": "r²SCAN", "program": "dft", "energy_above_hull_meV_per_atom": 0, "magnetic_order": "none"}, "notes_on_the_results": {"notes": ["The free electrons' plasma energy is 1.55 eV (1.9 at 15° from a, 1.4 along b and 1.4 at 34° from c). The plasmon is given for light polarised in the direction in which the crystal conducts best. That polarisation's ε₁ first rises through zero at 0.38 eV, but with an ε₂ of 49 that is too damped to count as a plasmon. The lowest zero that is sharp, or has little loss, is the plasmon at 8.73 eV.", "For light polarised in the direction in which the crystal conducts best, the ε₂ of the transitions between bands is already over 1 at 0.3 eV, the lowest energy that is looked at, so no onset is given. A clear window, in which it stays under 1 just above the plasmon, is looked for only where the plasmon lies under 5 eV.", "At 633 nm, by axis, ε is −7.0 + 13i at 29° from a, 2.6 + 15i along b and 2.8 + 12i at 47° from c. Depending on the polarisation, the reflectance runs from 41 to 60%, a contrast of 18 points by the unrounded values.", "The absorption of a small sphere of it in water has no strong, clear peak between 0.5 and 5 eV, but rises to 120 μm² per μm³ by 5 eV. The sphere's plasmon needs ε₁ near −3.5 and a small ε₂.", "From 1.27 eV to 3.42 eV, ε₁ is negative for one polarisation and positive for another, and that is the widest of several such stretches. But to count as hyperbolic it has to be larger in size than ε₂ in both, and no such range is 0.05 eV wide. Within that stretch it comes nearest at 1.96 eV, where ε is −7.0 + 13i at 29° from a and 2.8 + 12i at 47° from c.", "The remaining notes are on the crystal's structure and ground state.", "Learned potentials relaxed some other structures of this formula and put them higher, and DFT didn't calculate them, so one may still be lower."]}, "run_times": {"this_property": ["r²SCAN single point with independent-particle optics (10 atoms, 175 k-points, 185 bands, k·p interpolation between the k-points): 67 s on 16 vCPUs (AMD EPYC)."]}}